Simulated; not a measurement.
{"formula": "EuSb2F12", "space_group": "C2", "property": "magnetic ground state among collinear orders", "method": {"name": "r²SCAN+rVV10", "program": "dft", "known_error": "On compounds whose moments are Eu's in our tests, it told rightly whether a magnet has a net moment or is an antiferromagnet in 40 of 65, gave a net moment to 25 of the 51 antiferromagnets, and gave moments to all 6 that have no magnetic order. Its competing phases and elements may have used any of our builds. Put on one zero, their energies agreed within 0.13 meV per atom in nine of ten, but about one magnetic run in fifty ended in another state."}, "notes": ["The moments are spins alone, and a site's is that within a sphere whose radius is about 0.4 of its atom's shortest bond.", "The values with spin–orbit coupling rest on a further run, with no atom moved and the spins started along c. All the others leave it out.", "The polarisation is averaged over about 0.1 eV.", "r²SCAN can make the volume of a compound of divalent Eu 5% too small.", "Going by its formulas, the lowest mixture of competing phases holds more trivalent Eu than the crystal does. r²SCAN binds that ion too weakly, and so puts the crystal too low against that mixture, by up to about 40 meV per atom."], "caution": "Some of these results are doubtful; see the notes after them.", "values": {"magnetic_order": "ferromagnetic", "kind_of_order_is_decided_in_this_method": false, "net_moment_μB_per_formula_unit": 6.96, "magnetisation_T": 0.36, "site_moments_μB": {"Eu": 6.67}, "spin_polarisation_at_fermi_level_percent": 80, "with_spin_orbit": {"sizes_of_spin_moments_μB": {"Eu": 6.64}, "net_spin_moment_μB_per_formula_unit": 6.93}, "without_it_on_the_same_k_points": {"sizes_of_spin_moments_μB": {"Eu": 6.68}, "net_spin_moment_μB_per_formula_unit": 6.98}, "list_of_orders": [{"order": "spins opposed in none of the Eu–Eu pairs at 5.18 Å and all at 9.69 Å", "energy_meV_per_magnetic_atom": -0.3}, {"order": "parallel spins", "energy_meV_per_magnetic_atom": 0}, {"order": "spins opposed in half of the Eu–Eu pairs at 5.18 Å and none at 9.69 Å", "energy_meV_per_magnetic_atom": 0.2}, {"order": "spins opposed in half of the Eu–Eu pairs at 5.18 Å and all at 9.69 Å", "energy_meV_per_magnetic_atom": 0.2}, {"order": "spins opposed in all of the Eu–Eu pairs at 5.18 Å and all at 9.69 Å", "energy_meV_per_magnetic_atom": 0.2}]}, "structure": {"cell": {"a": 5.224, "b": 8.94, "c": 9.694, "beta": 100.84}, "sites": [["Eu", "2a", 0, 0, 0], ["Sb", "4c", 0.0976, 0.6649, 0.2823], ["F", "4c", 0.0753, 0.5161, 0.8525], ["F", "4c", 0.1094, 0.8031, 0.8515], ["F", "4c", 0.1657, 0.1781, 0.8524], ["F", "4c", 0.183, 0.6545, 0.6241], ["F", "4c", 0.2, 0.0117, 0.6247], ["F", "4c", 0.2295, 0.3262, 0.6215]], "relaxed_in": "r²SCAN+rVV10", "starting_structure": "a guess, made by putting other elements into another crystal's structure, and relaxing or resizing it with learned potentials"}, "ground_state": {"method": "r²SCAN+rVV10", "program": "dft", "energy_above_hull_meV_per_atom": 51}, "notes_on_the_results": {"notes": ["By their coarse meshes of k-points, the list's energies can be several meV off.", "The crystal's relaxation moved far from the starting structure.", "The crystal's relaxation began in space group P1 with 15 atoms in the primitive cell, and ended within 0.03 Å of the higher symmetry of space group C2.", "The magnetic order is undecided, since the lowest states are too close to rank with confidence. One of them has opposed spins and no net moment, and the values are for another.", "No state is clearly lower than this one, of those found from ten collinear starts. The list's distances and energies, per Eu, are from rougher runs with fewer k-points, on the structure relaxed from parallel spins. With the two compared states relaxed and with the full k-points, the best other state lies 0.3 meV per Eu lower. That is so slight that parallel spins are shown by convention. The list leaves out further states, from +0.2 up.", "It isn't a half-metal: the minority spin has a gap of 5.64 eV, but the Fermi level lies 0.18 eV above it. r²SCAN puts europium's filled 4f states too high, which often closes a gap, and then makes its magnetic order and spin polarisation unreliable. In that functional the crystal's electrons nearly fill whole bands, so the real one may well be a semiconductor.", "Spin–orbit coupling takes the ground state's density of states at the Fermi level from 0.18 to 0.00 per eV per atom.", "r²SCAN+rVV10 can choose the wrong magnetic order in a metal."]}}